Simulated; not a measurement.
{"formula": "SrSbS2F", "space_group": "P4/nmm", "property": "band gap", "method": {"name": "HSE06, without phonons or spin–orbit coupling, but for the values that name the coupling", "program": "dft", "known_error": "In our tests on 27 semiconductors to which it gave under 1 eV, HSE06 missed the measured gap by 0.2 eV on average."}, "notes": ["HSE06's band edges were sought on its k-mesh, at points where the ground state's bands lie at or near their edges, and where its own levels pointed to a narrower gap. So a place that symmetry doesn't fix is usually taken from those bands, and is only rough.", "The change that spin–orbit coupling makes to the gap is from HSE06 made self-consistent with it.", "In our tests on 16 gaps under 4 eV, HSE06 with the coupling was 0.2 eV narrower than measured on average, and it can be 1 eV narrower in an ionic crystal.", "Coordinates of k are in the reciprocal axes of the conventional cell."], "values": {"band_gap_eV": 0.47, "gap_type": "direct", "valence_top_at": "near k = (0.49, 0, 0)", "conduction_bottom_at": "near k = (0.49, 0, 0)", "least_direct_gap_eV": 0.47, "band_gap_with_spin_orbit_eV": 0.37, "least_direct_gap_with_spin_orbit_eV": 0.37}, "structure": {"origin_choice": 2, "cell": {"a": 3.967, "c": 13.76}, "sites": [["Sr", "2c", 0.25, 0.25, 0.1061], ["Sb", "2c", 0.25, 0.25, 0.6329], ["S", "2c", 0.25, 0.25, 0.3824], ["S", "2c", 0.25, 0.25, 0.8059], ["F", "2a", 0.75, 0.25, 0]], "relaxed_in": "r²SCAN+rVV10", "starting_structure": "a calculated one from the Open Quantum Materials Database"}, "ground_state": {"method": "r²SCAN+rVV10", "program": "dft", "energy_above_hull_meV_per_atom": 38, "band_gap_eV": 0.26, "band_gap_with_spin_orbit_eV": 0.18, "magnetic_order": "none"}, "notes_on_the_results": {"notes": ["The coupling changes the ground state's gap by at most a third, and on average narrows its direct gaps by under a third of the least one, so the bands are taken not to be inverted by it.", "The remaining notes are on the crystal's structure and ground state.", "The crystal lies 38 meV per atom above another structure of this formula, one from OQMD in space group P-1."]}, "run_times": {"this_property": ["HSE06 single point with band energies, 8 runs (10 atoms): from 14 s (50 k-points, bands at 3 k-points) to 35 s (98 k-points, bands at 17 k-points) on 16 vCPUs (AMD EPYC), summing to 3.0 min.", "HSE06+SOC single point with band energies, 4 runs (10 atoms, 50 k-points): from 77 s (bands at 2 k-points) to 96 s (bands at 8 k-points) on 16 vCPUs (AMD EPYC), summing to 6.0 min.", "Together these used 2.4 vCPU-hours."]}}